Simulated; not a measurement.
{"formula": "LaAg2", "space_group": "Imma", "property": "phonon-limited electrical resistivity", "method": {"name": "Harmonic phonons and their coupling to the electrons by linear response in r²SCAN, without spin–orbit coupling, and then the Boltzmann equation, whose result our own script scales to the converged plasma energy", "program": "dft", "known_error": "In our tests it gave 0.35 to 1.6 times the measured resistivities of 37 compounds, and typically 0.85 times."}, "notes": ["The mesh of phonons stands for a supercell 13 Å wide. The electrons' smearing of 0.4 eV, with which the phonons were calculated, can hide a weak charge-density wave. For the sums over the Fermi surface, the phonons and their coupling were interpolated onto a much denser mesh.", "The resistivity that is given without an axis is the inverse of the conductivity's mean over directions, the mean free path is a mean too, and the plasma energy a root mean square.", "In our tests on 20 superconductors, λ in r²SCAN was typically 1.5 times the value inferred from experiment."], "caution": "Some of these results are doubtful; see the notes after them.", "values": {"resistivity_300K_microohm_cm": 45, "resistivity_by_axis_300K_microohm_cm": {"a": 38, "b": 53, "c": 46}, "resistivity_rise_300K_percent_per_K": 0.34, "resistivity_77K_microohm_cm": 10, "resistivity_of_8nm_wire_along_best_of_three_axes_300K_microohm_cm": 49, "current_weighted_mean_free_path_300K_nm": 3.9, "drude_lifetime_300K_fs": 7.1, "electronic_thermal_conductivity_by_wiedemann_franz_300K_W_per_m_K": 16, "plasma_energy_eV": 3.9, "plasma_energy_by_axis_eV": {"a": 4.3, "b": 3.5, "c": 3.9}, "root_mean_square_fermi_speed_1e6_m_per_s": 0.42, "states_of_both_spins_at_fermi_level_per_eV_per_atom": 0.81, "electron_phonon_coupling_lambda": 0.57, "transport_electron_phonon_coupling": 0.59, "phonon_energy_below_which_half_of_the_transport_coupling_lies_meV": 7.9, "phonon_energy_below_which_half_of_the_resistivity_at_77K_lies_meV": 7.5}, "structure": {"cell": {"a": 4.805, "b": 7.388, "c": 8.253}, "sites": [["La", "4e", 0, 0.25, 0.0338], ["Ag", "8h", 0, 0.0414, 0.6653]], "relaxed_in": "r²SCAN", "starting_structure": "a calculated one from the Materials Project"}, "ground_state": {"method": "r²SCAN", "program": "dft", "energy_above_hull_meV_per_atom": 0, "magnetic_order": "none"}, "notes_on_the_results": {"notes": ["In μΩ cm, the resistivity is 1207 times the transport coupling, λ_tr, over the square of the plasma energy in eV, times 0.99 for how fully 300 K excites the phonons, and times 0.99 for the rest: the current favours the states that scatter least, and the bands change within kT of the Fermi level. The rise with temperature and the value at 77 K are by Ziman's formula, which at 77 K lay 10 to 80% above the full Boltzmann equation in our tests.", "The wire is a square one along a, the best of three directions at right angles, whose walls scatter every electron diffusely. Wires in other directions may differ: in our two tests on cubic metals, they gave up to 7% more in NiAl, and about twice as much in ReO₃.", "The mean free path isn't scaled to the converged plasma energy, and its convergence with the mesh for the Fermi surface wasn't checked. With an eighth of the points on the mesh for the Fermi surface, the resistivity comes out within 1%, and the wire's differs by under 1%. The full mesh's density of states is within 3% of the converged one. The phonons' own mesh wasn't refined. At q = (0, 0.5, 0.5) and q = (0.5, 0, 0.5) in the reciprocal axes of the cell that is given, where a distortion would double the primitive cell, the phonons are merely interpolated, so an instability there could be missed.", "The remaining notes are on the crystal's structure and ground state.", "Learned potentials relaxed some other structures of this formula and put them higher, and DFT didn't calculate them, so one may still be lower."]}, "run_times": {"this_property": ["r²SCAN single point, 2 runs (6 atoms): 4 s (75 k-points) and 12 s (576 k-points) on 4 vCPUs (Intel Xeon).", "r²SCAN relaxation (6 atoms, 288 k-points, 2 steps): 9 s on 4 vCPUs (Intel Xeon).", "r²SCAN DFPT electron–phonon coupling with its ground state, Boltzmann resistivity and Eliashberg equations (6 atoms, 432 k-points, 16-point q-mesh, 8,192-point fine k- and q-mesh): 33 min on 60 vCPUs (AMD EPYC).", "Together these used 34 vCPU-hours."]}}